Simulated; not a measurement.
{"step": "RuH(PF2)(PF3)2* → RuH(PF2)(PF3)* + PF3*", "face": "Ru(0001)", "about": "Part of a network of reactions for the thermal atomic layer deposition of Ru on itself. The slab was cut from the crystal at rev-vdW-DF2's lattice (a = 2.711, c = 4.276 Å), and is 6.4 Å thick, with its lowest 50% of atoms held. In rev-vdW-DF2's tests of this slab with Cl, CO and an adatom, a finer k-mesh than the energies' moved an energy of adsorption by up to 0.01 eV (0.5%), a wider cell (where the site was the same) by 0.01 eV (0.6%), and more held layers by 0.07 eV (3.3%), where the percentages are of those energies' mean size.", "method": "Plane-wave PAW DFT in our DFT code. rev-vdW-DF2 made the structures and vibrations, from starts that learned potentials proposed, and r²SCAN+rVV10, optB88-vdW and RPBE are single points on those structures. optB88-vdW is close kin to rev-vdW-DF2, so their agreement shows little, and RPBE has no dispersion, so it binds large fragments too weakly. A star marks what is adsorbed. Each fragment is alone in its cell on a clean face, where a film that grows is crowded and rough. Energies are electronic, with no zero-point energy unless they say so. The slab is Ru100, with its lowest 50 atoms held, in a cell of 1.59 nm² by 25 Å, with a dipole correction. Its k-mesh is 2×2 shifted for structures and 3×3 shifted for energies, which are extrapolated from a Gaussian smearing of 0.2 eV. Each energy had a search for lower electronic states. rev-vdW-DF2's also tested for a magnet, and the other methods have spin only where it found one. Wavenumbers are with the slab held still, so by the reduced mass the stretch of a bond to one of its atoms is too low, by up to about half where that atom is much the lighter. Reactants and products are each at their lowest found, and apart, from runs that aren't among those timed here. Atoms count as bonded within 1.22 times the sum of their covalent radii plus 0.1 Å, and hollows of different stacking aren't told apart.", "search": "The learned potential PET-MAD began 18 scans and 40 guesses with the bonds half made, and refined the lowest, which it also tried at 24 other places. Another learned potential climbed from 32 copies of the lowest tops. DFT tried 3 of the lowest paths, and a lower one may exist. Moves between sites and conformers are taken to be faster than the step. One calculator jumped between all these structures, which is the likely cause of any warning on its trajectory's energy.", "known_errors": ["Against 15 barriers of small molecules on Ru, Rh, Ir and NiAl, derived from measurements (three are those of functionals that match molecular beams, one of them RPBE), the mean absolute error was 0.41 eV (46% of the mean size) in rev-vdW-DF2, 0.50 (55%) in r²SCAN+rVV10, 0.35 (39%) in optB88-vdW and 0.16 (18%) in RPBE. On average rev-vdW-DF2 put the 7 from the gas 0.56 eV (77%) too low, the 5 splittings on the surface 0.29 eV (31%) too low and the 3 recombinations 0.28 eV (22%) too high. In rev-vdW-DF2, 29 differences between them of over 0.2 eV (0.87 on average) were 58% off, and 86% had the right sign. So rev-vdW-DF2 missed our pass mark (0.2 eV and 25%, with differences under 50% off and 85% right in sign). RPBE met it. Trends between faces are barely tested. No measured case had a halogen, a precursor or a large ligand, or was on Mo or a silicide.", "In all 26 whole reactions that were checked against tabulated enthalpies (of metal halides, carbonyls and RuO₄), all four methods put the way from the gaseous precursor to the film too far uphill, by a mean 1.6 to 1.9 eV a molecule (47% to 57% of the mean size). Their spread doesn't show this error, and how it's shared among the steps is unknown.", "A random 162 steps were searched again on PET-MAD alone, about three times as hard and from another seed. In rev-vdW-DF2 its top was over 0.1 eV lower (about 14% of a typical barrier) in 24, and that much higher in 11. Only 10 of the lower ones were converged saddles that lead to the products, and those were at most 0.5 eV lower.", "As a test of the program alone, VASP made r²SCAN+rVV10 single points on the same structures for 1099 steps of smaller fragments without spin. Its barriers differed from our DFT code's by a mean 0.004 eV (0.6% of their mean size), and by at most 0.03."], "outcome": "The top is a saddle that was converged on DFT's forces, with a negative curvature along its mode. DFT relaxations from its two sides gave the structures before and after it. Those could stop at 0.05 eV/Å, so either may be a shelf and no true minimum.", "top_above_the_reactants_eV": {"rev-vdW-DF2": 0.62, "r²SCAN+rVV10": 0.54, "optB88-vdW": 0.67, "RPBE": 1.0, "range": "0.46 eV, 65% of their mean size (0.13 eV without RPBE)"}, "reaction_energy_eV": {"rev-vdW-DF2": -0.03, "r²SCAN+rVV10": -0.09, "optB88-vdW": -0.01, "RPBE": -0.01, "range": "0.08 eV, of values near zero (0.08 eV without RPBE)", "signs": "too near zero to tell"}, "rates": {"about": "By transition-state theory, at kT/h over the highest in free energy of the top and the two sides, with no tunnelling, diffusion or count of equivalent paths. Where two fragments meet, a constant is per site, and is to be multiplied by both coverages. The adsorbate's atoms vibrate harmonically on a rigid slab, with imaginary modes and those under 50 cm⁻¹ raised to that, which understates the entropy of what is loosely bound.", "°C": [200, 300, 400], "forward": {"rev-vdW-DF2_zero_point_change_to_the_top_eV": -0.05, "rev-vdW-DF2_prefactor_over_the_top_at_300_°C_per_s": "3.4e+12", "log10_rate_constant_per_s": {"rev-vdW-DF2": [6.4, 7.5, 8.3], "r²SCAN+rVV10": [7.3, 8.2, 8.9], "optB88-vdW": [5.9, 7.1, 7.9], "RPBE": [2.4, 4.2, 5.5], "range": [4.9, 4.0, 3.4], "range_without_RPBE": [1.4, 1.1, 1.0]}}, "backward": {"rev-vdW-DF2_zero_point_change_to_the_top_eV": -0.03, "rev-vdW-DF2_prefactor_over_the_top_at_300_°C_per_s": "1.5e+12", "log10_rate_constant_per_s": {"rev-vdW-DF2": [5.6, 6.7, 7.6], "r²SCAN+rVV10": [5.8, 6.9, 7.7], "optB88-vdW": [5.3, 6.5, 7.4], "RPBE": [1.7, 3.5, 4.8], "range": [4.1, 3.4, 2.9], "range_without_RPBE": [0.5, 0.4, 0.3]}}}, "in_rev-vdW-DF2": {"apart": {"RuH(PF2)(PF3)2*": "Ru to 3 Ru; P to 3 Ru; H to 1 Ru", "RuH(PF2)(PF3)*": "Ru to 3 Ru; P to 2 Ru; H to 1 Ru", "PF3*": "P to 1 Ru"}, "along_the_path": {"before": {"eV_against_the_top_on_the_structures_mesh": -0.18, "parting_Ru1–P7_Å": 2.89, "bonded": "Ru to 3 Ru; P to 2 Ru (×2); H to 1 Ru"}, "top": {"eV_against_the_top_on_the_structures_mesh": 0.0, "parting_Ru1–P7_Å": 3.45, "bonded": "Ru to 3 Ru; P to 3 Ru; P to 2 Ru; H to 1 Ru"}, "after": {"eV_against_the_top_on_the_structures_mesh": -0.63, "parting_Ru1–P7_Å": 4.62, "bonded": "Ru to 3 Ru; P to 1 Ru; P to 2 Ru; H to 1 Ru"}}, "at_the_top": {"bonds_to_the_slab_Å": {"Ru1–Ru(s)": [2.42, 2.72, 2.84], "P7–Ru(s)": [2.34, 2.5, 2.9], "P11–Ru(s)": [2.29, 2.8], "H13–Ru(s)": [1.78]}, "own_bonds_Å": {"Ru1–P3": 2.18, "F2–P3": 1.58, "P3–F4": 1.58, "P3–F5": 1.58, "F6–P7": 1.64, "P7–F8": 1.63, "P7–F9": 1.61, "Ru1–P11": 2.28, "F10–P11": 1.6, "P11–F12": 1.66, "Ru1–H13": 1.85}, "bader_charge_e": -0.6, "bader_charges_e": {"Ru1": 0.15, "F2": -0.8, "P3": 2.36, "F4": -0.8, "F5": -0.79, "F6": -0.8, "P7": 2.08, "F8": -0.79, "F9": -0.79, "F10": -0.79, "P11": 1.39, "F12": -0.79}, "work_function_eV": {"clean": 5.29, "with_it": 5.69}, "d_band_centre_of_the_bonded_atoms_when_clean_eV": -1.46, "largest_move_of_a_slab_atom_Å": 0.11, "wavenumbers_cm-1": "73i 28 31 41 46 54 62 79 87 133 142 154 164 168 184 186 199 211 242 275 303 345 352 364 378 387 470 478 491 626 658 674 724 762 798 811 825 1041 1332", "structure_Å": "Ru1 0.00 0.00 2.09; F2 2.25 1.81 3.63; P3 1.64 0.36 3.48; F4 3.01 -0.41 3.26; F5 1.47 0.04 5.02; F6 -3.37 1.25 2.47; P7 -3.43 -0.33 2.05; F8 -2.37 -0.78 3.20; F9 -4.64 -0.71 3.04; F10 -0.61 -2.99 3.36; P11 0.10 -2.28 2.12; F12 1.61 -2.88 2.49; H13 -0.44 1.78 1.81; Ru(s) -1.91 -0.70 0.11; Ru(s) -0.51 1.71 0.04; Ru(s) 0.90 -0.69 -0.04; Ru(s) -3.24 1.71 0.00; Ru(s) -4.59 -0.69 0.04; Ru(s) -0.51 -3.05 0.05"}}, "notes": ["Whatever has over nine atoms other than H is in a wider cell than the rest. Each energy is taken against its own cell's clean slab."], "run_times": ["a search for a fragment's poses with the learned potential PET-MAD (113 atoms): 1,298 s on 16 vCPUs (Intel Xeon).", "a search for a step's saddles with the learned potential PET-MAD (113 atoms): 4,261 s on 16 vCPUs (Intel Xeon).", "rev-vdW-DF2 search for a saddle and its ends in our DFT code, with the learned potential PET-MAD choosing the steps, 5 runs (113 atoms): 426 to 5,315 s each on 16 vCPUs (AMD EPYC, Intel Xeon).", "rev-vdW-DF2 relaxation of a slab in our DFT code (100 atoms): 82 s on 16 vCPUs (AMD EPYC).", "rev-vdW-DF2 single point on a slab in our DFT code, with a search for lower electronic states, 3 runs (100 to 113 atoms): 47 to 3,775 s each on 16 vCPUs (AMD EPYC, Intel Xeon).", "r²SCAN+rVV10 single point on a slab in our DFT code, with a search for lower electronic states, 2 runs (100 to 113 atoms): 266 to 331 s each on 16 vCPUs (AMD EPYC).", "optB88-vdW single point on a slab in our DFT code, with a search for lower electronic states, 2 runs (100 to 113 atoms): 78 to 273 s each on 16 vCPUs (AMD EPYC, Intel Xeon).", "RPBE single point on a slab in our DFT code, with a search for lower electronic states, 2 runs (100 to 113 atoms): 54 to 246 s each on 16 vCPUs (AMD EPYC, Intel Xeon).", "searches for saddles and their ends with a learned potential, and not DFT (113 atoms): 16 s on one shared H100.", "rev-vdW-DF2 force constants of an adsorbate by finite differences in our DFT code, 3 runs (113 atoms): 731 to 5,018 s each on 16 vCPUs (AMD EPYC, Intel Xeon)."]}